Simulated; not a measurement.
{"formula": "AcScPd2Ga2", "space_group": "P-3m1", "property": "Bader charges", "method": {"name": "r²SCAN, with Bader's analysis of the density", "program": "our DFT code", "known_error": "In our tests on over 100 crystals, our DFT code's and VASP's mean charges of an element differed by 0.01 e in the median, and by about 0.3 e at most, in perchlorates, where our DFT code's match a calculation with all the electrons."}, "notes": ["A Bader charge is not an oxidation state: in a salt it's usually smaller, and in an alloy it also counts how the atoms share the space.", "Our own script averages the atoms' charges, and gives any maximum of the density on a bond between two like atoms of a non-metal or metalloid to those atoms.", "Electrons between the atoms, as in an electride, count as an atom's unless the density has a maximum there.", "The values leave out spin–orbit coupling."], "values": {"mean_charges_e": {"Ac": 1.67, "Sc": 1.56, "Pd": -1.31, "Ga": -0.3}, "mean_basin_volumes_Å3": {"Ac": 26.9, "Sc": 11.1, "Pd": 24.6, "Ga": 19.2}}, "structure": {"cell": {"a": 4.485, "c": 7.218}, "sites": [["Ac", "1a", 0, 0, 0], ["Sc", "1b", 0, 0, 0.5], ["Pd", "2d", "1/3", "2/3", 0.3088], ["Ga", "2d", "1/3", "2/3", 0.6869]], "relaxed_in": "r²SCAN", "starting_structure": "a calculated one from the Alexandria database"}, "ground_state": {"method": "r²SCAN", "program": "our DFT code", "energy_above_hull_meV_per_atom": 0, "magnetic_order": "none"}, "run_times": {"this_property": ["Our DFT code, r²SCAN single point with Bader charges (6 atoms, 847 k-points): 40 s on 4 vCPUs (Intel Xeon)."]}}